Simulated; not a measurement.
{"series": "Permittivity and gap: perovskite SrTiO₃ with 3 Ba for Sr in 4 formula units, in the lowest arrangement found, as a (001) film under biaxial strain", "what_changes": "the strain", "about": "These values are gathered from the members' own records, and the series may have further members that aren't given here. A pair of members is compared in the methods that have both. The methods disagree on it if two put it in opposite orders, each by more than any stated margin, and it's otherwise too close to tell if one is within that margin. Signs are counted likewise. A percentage is null where the mean size is within the margin. Agreement between methods doesn't show that they're right.", "quantities": [{"quantity": "1000 over the static permittivity normal to the film", "methods_and_checks": ["DFT in VASP at 0 K, in small ordered cells, from structures that the learned potential PET-MAD proposed. Each functional has its own relaxations. A ferroelectric cell's permittivity is that of one frozen domain. So a dopant or strain that makes it more polar can lower it here, and yet raise it at room temperature, by bringing the Curie point nearer. No such permittivity has a check against measurements. Of the checks against measurements that bear on such cells, r²SCAN+rVV10 passed 2 and missed 4, as the members' records say. It missed the check of changes with doping and alloying. A doped cell is one arrangement in one shape of cell, either of which can decide the sign of a change. Undoped SrTiO₃ is slightly ferroelectric here in r²SCAN+rVV10 and PBEsol, but not in the LDA, so a change that undoes this can raise its permittivity. The real crystal isn't polar even when cold, because of its ions' quantum motion, which is left out here."], "members": [{"member": "−3%", "note": "By formal charges, its ions' shifts give a polarisation in µC/cm² of 31.4 in r²SCAN+rVV10, 32.9 in PBEsol and 29.6 in the LDA. Its own record lists a doubt.", "r²SCAN+rVV10": 47.3, "PBEsol": 44.0, "LDA": 40.5}, {"member": "−2%", "note": "By formal charges, its ions' shifts give a polarisation in µC/cm² of 25.1 in r²SCAN+rVV10, 25.7 in PBEsol and 22.5 in the LDA. Its own record lists a doubt.", "r²SCAN+rVV10": 40.2, "PBEsol": 36.7, "LDA": 31.3}, {"member": "−1%", "note": "By formal charges, its ions' shifts give a polarisation in µC/cm² of 20.9 in r²SCAN+rVV10, 20.9 in PBEsol and 16.7 in the LDA. Its own record lists a doubt.", "r²SCAN+rVV10": 28.7, "PBEsol": 26.3, "LDA": 22.0}, {"member": "0%", "note": "By formal charges, its ions' shifts give a polarisation in µC/cm² of 21 in r²SCAN+rVV10, 20.9 in PBEsol and 15.2 in the LDA. Its own record lists a doubt.", "r²SCAN+rVV10": 14.2, "PBEsol": 12.7, "LDA": 6.3}, {"member": "+1%", "note": "By formal charges, its ions' shifts give a polarisation in µC/cm² of 23.6 in r²SCAN+rVV10, 23.8 in PBEsol and 20.1 in the LDA. Its own record lists a doubt.", "r²SCAN+rVV10": 2.3, "PBEsol": 2.4, "LDA": 4.3}, {"member": "+2%", "note": "By formal charges, its ions' shifts give a polarisation in µC/cm² of 28 in r²SCAN+rVV10, 28.4 in PBEsol and 25.4 in the LDA. Its own record lists a doubt.", "r²SCAN+rVV10": 8.5, "PBEsol": 8.3, "LDA": 10.1}, {"member": "+3%", "note": "By formal charges, its ions' shifts give a polarisation in µC/cm² of 32.1 in r²SCAN+rVV10, 32.7 in PBEsol and 30.1 in the LDA. Its own record lists a doubt.", "r²SCAN+rVV10": 14.3, "PBEsol": 13.7, "LDA": 15.6}], "agreement": {"margin": 0.5, "all methods": {"on_each_member's_sign": {"agree": 7, "disagree": 0}, "on_each_pair's_order": {"agree": 19, "disagree": 1, "too_close_to_tell": 1}}, "PBEsol against r²SCAN+rVV10": {"on_each_member's_sign": {"agree": 7, "disagree": 0}, "on_each_pair's_order": {"agree": 20, "disagree": 0, "too_close_to_tell": 1}, "mean_difference": -1.63, "mean_absolute_difference_as_percent_of_the_mean_size": 7.5, "mean_absolute_difference_in_changes_between_members_as_percent_of_their_mean_size": 8.8}, "LDA against r²SCAN+rVV10": {"on_each_member's_sign": {"agree": 7, "disagree": 0}, "on_each_pair's_order": {"agree": 19, "disagree": 1, "too_close_to_tell": 1}, "mean_difference": -3.63, "mean_absolute_difference_as_percent_of_the_mean_size": 22.6, "mean_absolute_difference_in_changes_between_members_as_percent_of_their_mean_size": 28.1}}}, {"quantity": "1000 over the mean static permittivity", "methods_and_checks": ["DFT in VASP at 0 K, in small ordered cells, from structures that the learned potential PET-MAD proposed. Each functional has its own relaxations. A ferroelectric cell's permittivity is that of one frozen domain. So a dopant or strain that makes it more polar can lower it here, and yet raise it at room temperature, by bringing the Curie point nearer. No such permittivity has a check against measurements. Of the checks against measurements that bear on such cells, r²SCAN+rVV10 passed 2 and missed 4, as the members' records say. It missed the check of changes with doping and alloying. A doped cell is one arrangement in one shape of cell, either of which can decide the sign of a change. Undoped SrTiO₃ is slightly ferroelectric here in r²SCAN+rVV10 and PBEsol, but not in the LDA, so a change that undoes this can raise its permittivity. The real crystal isn't polar even when cold, because of its ions' quantum motion, which is left out here."], "members": [{"member": "−3%", "note": "By formal charges, its ions' shifts give a polarisation in µC/cm² of 31.4 in r²SCAN+rVV10, 32.9 in PBEsol and 29.6 in the LDA. Its own record lists a doubt.", "r²SCAN+rVV10": 17.7, "PBEsol": 17.2, "LDA": 20.0}, {"member": "−2%", "note": "By formal charges, its ions' shifts give a polarisation in µC/cm² of 25.1 in r²SCAN+rVV10, 25.7 in PBEsol and 22.5 in the LDA. Its own record lists a doubt.", "r²SCAN+rVV10": 9.1, "PBEsol": 8.9, "LDA": 12.8}, {"member": "−1%", "note": "By formal charges, its ions' shifts give a polarisation in µC/cm² of 20.9 in r²SCAN+rVV10, 20.9 in PBEsol and 16.7 in the LDA. Its own record lists a doubt.", "r²SCAN+rVV10": 4.5, "PBEsol": 3.3, "LDA": 4.4}, {"member": "0%", "note": "By formal charges, its ions' shifts give a polarisation in µC/cm² of 21 in r²SCAN+rVV10, 20.9 in PBEsol and 15.2 in the LDA. Its own record lists a doubt.", "r²SCAN+rVV10": 14.2, "PBEsol": 12.7, "LDA": 6.8}, {"member": "+1%", "note": "By formal charges, its ions' shifts give a polarisation in µC/cm² of 23.6 in r²SCAN+rVV10, 23.8 in PBEsol and 20.1 in the LDA. Its own record lists a doubt.", "r²SCAN+rVV10": 5.8, "PBEsol": 6.0, "LDA": 8.5}, {"member": "+2%", "note": "By formal charges, its ions' shifts give a polarisation in µC/cm² of 28 in r²SCAN+rVV10, 28.4 in PBEsol and 25.4 in the LDA. Its own record lists a doubt.", "r²SCAN+rVV10": 16.2, "PBEsol": 15.4, "LDA": 16.0}, {"member": "+3%", "note": "By formal charges, its ions' shifts give a polarisation in µC/cm² of 32.1 in r²SCAN+rVV10, 32.7 in PBEsol and 30.1 in the LDA. Its own record lists a doubt.", "r²SCAN+rVV10": 23.5, "PBEsol": 21.7, "LDA": 21.8}], "agreement": {"margin": 0.4, "all methods": {"on_each_member's_sign": {"agree": 7, "disagree": 0}, "on_each_pair's_order": {"agree": 19, "disagree": 2}}, "PBEsol against r²SCAN+rVV10": {"on_each_member's_sign": {"agree": 7, "disagree": 0}, "on_each_pair's_order": {"agree": 21, "disagree": 0}, "mean_difference": -0.829, "mean_absolute_difference_as_percent_of_the_mean_size": 6.8, "mean_absolute_difference_in_changes_between_members_as_percent_of_their_mean_size": 10.6}, "LDA against r²SCAN+rVV10": {"on_each_member's_sign": {"agree": 7, "disagree": 0}, "on_each_pair's_order": {"agree": 19, "disagree": 2}, "mean_difference": -0.1, "mean_absolute_difference_as_percent_of_the_mean_size": 19.9, "mean_absolute_difference_in_changes_between_members_as_percent_of_their_mean_size": 50.7}}}, {"quantity": "the permittivity between fields of ±1 MV/cm normal to the film", "methods_and_checks": ["DFT in VASP at 0 K, in small ordered cells, from structures that the learned potential PET-MAD proposed. Each functional has its own relaxations. Of the checks against measurements that bear on such cells, r²SCAN+rVV10 passed none and missed 1, as the members' records say. A doped cell is one arrangement in one shape of cell, either of which can decide the sign of a change."], "members": [{"member": "−3%", "note": "Its own record lists a doubt.", "r²SCAN+rVV10": 21.2, "PBEsol": 22.6, "LDA": 24.6}, {"member": "−2%", "note": "Its own record lists a doubt.", "r²SCAN+rVV10": 24.9, "PBEsol": 27.2, "LDA": 32.0}, {"member": "−1%", "note": "Its own record lists a doubt.", "r²SCAN+rVV10": 35.3, "PBEsol": 38.7, "LDA": 46.9}, {"member": "0%", "note": "The field switches it in every functional. Its own record lists a doubt.", "r²SCAN+rVV10": 277.0, "PBEsol": 280.0, "LDA": 250.0}, {"member": "+1%", "note": "Its own record lists a doubt.", "r²SCAN+rVV10": 170.0, "PBEsol": 172.0, "LDA": 150.0}, {"member": "+2%", "note": "Its own record lists a doubt.", "r²SCAN+rVV10": 103.0, "PBEsol": 106.0, "LDA": 90.9}, {"member": "+3%", "note": "Its own record lists a doubt.", "r²SCAN+rVV10": 67.5, "PBEsol": 70.5, "LDA": 63.0}], "agreement": {"margin": 7.5, "all methods": {"on_each_member's_sign": {"agree": 7, "disagree": 0}, "on_each_pair's_order": {"agree": 20, "disagree": 0, "too_close_to_tell": 1}}, "PBEsol against r²SCAN+rVV10": {"on_each_member's_sign": {"agree": 7, "disagree": 0}, "on_each_pair's_order": {"agree": 20, "disagree": 0, "too_close_to_tell": 1}, "mean_difference": 2.59, "mean_absolute_difference_as_percent_of_the_mean_size": 2.6, "mean_absolute_difference_in_changes_between_members_as_percent_of_their_mean_size": 0.8}, "LDA against r²SCAN+rVV10": {"on_each_member's_sign": {"agree": 7, "disagree": 0}, "on_each_pair's_order": {"agree": 20, "disagree": 0, "too_close_to_tell": 1}, "mean_difference": -5.93, "mean_absolute_difference_as_percent_of_the_mean_size": 12.3, "mean_absolute_difference_in_changes_between_members_as_percent_of_their_mean_size": 16.5}}}, {"quantity": "the gap, in eV", "methods_and_checks": ["DFT in VASP at 0 K, in small ordered cells, from structures that the learned potential PET-MAD proposed. Each functional has its own relaxations, but for the hybrids and any G₀W₀, which are on the r²SCAN+rVV10 structures. Of the checks against measurements that bear on such cells, HSE06 passed 1 and missed none, as the members' records say. A doped cell is one arrangement in one shape of cell, either of which can decide the sign of a change."], "members": [{"member": "−3%", "note": "Its own record lists a doubt.", "r²SCAN+rVV10": 2.3, "PBEsol": 1.89, "LDA": 1.88, "HSE06": 3.44, "dielectric-dependent hybrid": 3.44}, {"member": "−2%", "note": "Its own record lists a doubt.", "r²SCAN+rVV10": 2.27, "PBEsol": 1.87, "LDA": 1.86, "HSE06": 3.4, "dielectric-dependent hybrid": 3.37}, {"member": "−1%", "note": "Its own record lists a doubt.", "r²SCAN+rVV10": 2.32, "PBEsol": 1.91, "LDA": 1.84, "HSE06": 3.44, "dielectric-dependent hybrid": 3.4}, {"member": "0%", "note": "Its own record lists a doubt.", "r²SCAN+rVV10": 2.63, "PBEsol": 2.22, "LDA": 2.03, "HSE06": 3.74, "dielectric-dependent hybrid": 3.73}, {"member": "+1%", "note": "Its own record lists a doubt.", "r²SCAN+rVV10": 2.56, "PBEsol": 2.15, "LDA": 2.04, "HSE06": 3.67, "dielectric-dependent hybrid": 3.68}, {"member": "+2%", "note": "Its own record lists a doubt.", "r²SCAN+rVV10": 2.67, "PBEsol": 2.25, "LDA": 2.15, "HSE06": 3.79, "dielectric-dependent hybrid": 3.84}, {"member": "+3%", "note": "Its own record lists a doubt.", "r²SCAN+rVV10": 2.78, "PBEsol": 2.36, "LDA": 2.26, "HSE06": 3.91, "dielectric-dependent hybrid": 4.0}], "agreement": {"margin": 0.02, "all methods": {"on_each_member's_sign": {"agree": 7, "disagree": 0}, "on_each_pair's_order": {"agree": 17, "disagree": 0, "too_close_to_tell": 4}}, "PBEsol against r²SCAN+rVV10": {"on_each_member's_sign": {"agree": 7, "disagree": 0}, "on_each_pair's_order": {"agree": 19, "disagree": 0, "too_close_to_tell": 2}, "mean_difference": -0.411, "mean_absolute_difference_as_percent_of_the_mean_size": 16.4, "mean_absolute_difference_in_changes_between_members_as_percent_of_their_mean_size": 3.1}, "LDA against r²SCAN+rVV10": {"on_each_member's_sign": {"agree": 7, "disagree": 0}, "on_each_pair's_order": {"agree": 17, "disagree": 0, "too_close_to_tell": 4}, "mean_difference": -0.496, "mean_absolute_difference_as_percent_of_the_mean_size": 19.8, "mean_absolute_difference_in_changes_between_members_as_percent_of_their_mean_size": 31.4}, "HSE06 against r²SCAN+rVV10": {"on_each_member's_sign": {"agree": 7, "disagree": 0}, "on_each_pair's_order": {"agree": 20, "disagree": 0, "too_close_to_tell": 1}, "mean_difference": 1.12, "mean_absolute_difference_as_percent_of_the_mean_size": 44.8, "mean_absolute_difference_in_changes_between_members_as_percent_of_their_mean_size": 5.4}, "dielectric-dependent hybrid against r²SCAN+rVV10": {"on_each_member's_sign": {"agree": 7, "disagree": 0}, "on_each_pair's_order": {"agree": 20, "disagree": 0, "too_close_to_tell": 1}, "mean_difference": 1.13, "mean_absolute_difference_as_percent_of_the_mean_size": 45.2, "mean_absolute_difference_in_changes_between_members_as_percent_of_their_mean_size": 23.3}}}]}